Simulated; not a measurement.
{"formula": "YOF", "space_group": "R-3m", "property": "point defect", "of": {"defect": "interstitial Ta"}, "method": {"name": "r²SCAN supercell at one k-point, searched from several starting structures in PBEsol, corrected for its size, and set against HSE06's band edges, with the energies of the states that are stable or nearly so from a larger supercell of 132 atoms", "program": "VASP 6.6.1, with our DFT code for the band edges and the permittivity, and pydefect 0.10.1 for the correction", "known_error": "Twenty-nine levels of Ti to Cu, nearly all in tetrahedral semiconductors, were 0.2 eV from measured ones on average, but both in gaps of over 3.5 eV were 0.8 too high; formation energies were 0.5 eV off for Schottky and Frenkel pairs, nearly all in halides, and a like calculation of neutral oxygen vacancies was 0.8 eV off; those tests had no larger supercell and no 4d or 5d guest."}, "notes": ["Charges from +5 to +1 were calculated, in a supercell of 66 atoms whose images lie 10.0 Å apart. There, at one mean-value k-point, away from Γ, VASP relaxed 15 defect structures with PBEsol, and then, with r²SCAN, the best at each charge that the defect held. A relaxation stops, often at its first step in the second functional, once it is predicted to gain under 4 meV more in the first or 8 meV in the second, and that gain is counted. One that runs out of steps may have up to 50 meV left. The size correction (after Kumagai and Oba) uses a static permittivity of 11.7 to 12.5 by axis.", "Spin–orbit coupling is left out, though it is strong in the 5d shell of Ta, so any level or spin that involves that shell is less sure.", "The remaining notes are on the crystal's structure and ground state.", "The gap in r²SCAN is typically 20 to 30% too narrow, by our tests."], "caution": "Some of these results are doubtful; see the notes after them.", "values": {"host_band_gap_eV": 6.64, "stable_charges": [5, 3, 2, 1, 0], "further_charges_may_be_stable": true, "transition_levels": [{"charges": "+5/+3", "above_valence_band_eV": 2.4, "below_conduction_band_eV": 4.24}, {"charges": "+3/+2", "above_valence_band_eV": 3.56, "below_conduction_band_eV": 3.08}, {"charges": "+2/+1", "above_valence_band_eV": 3.9, "below_conduction_band_eV": 2.74}, {"charges": "+1/0", "above_valence_band_eV": null, "below_conduction_band_eV": null}], "formation_energy_with_fermi_level_at_valence_band_top_eV": {"+5": -10.46, "+4": -7.89, "+3": -5.66, "+2": -2.1, "+1": 1.81, "0": null}, "formation_energy_with_fermi_level_in_mid_gap_eV": 4.31, "growth_for_these_energies": {"favours_the_defect": "most", "chemical_potentials_from_elements_at_0_K_eV": {"Ta": 0.0}, "in_equilibrium_with": ["elemental Ta"]}, "unpaired_electrons": {"+5": 0, "+3": 2, "+2": 1, "+1": 0}, "capture_of_a_carrier": {"charge_before": 2, "captures": "hole", "zero_phonon_line_eV": 3.56, "relaxation_energy_eV": 0.8, "mean_phonon_energy_meV": 59, "huang_rhys_factor": 13.5, "classical_barrier_to_nonradiative_capture_eV": 2.37, "emission_peak_if_radiative_eV": 2.76, "emission_width_at_300_K_eV": 0.57}}, "structure": {"cell": {"a": 3.797, "c": 18.905}, "sites": [["Y", "6c", 0, 0, 0.2415], ["O", "6c", 0, 0, 0.1213], ["F", "6c", 0, 0, 0.3696]], "relaxed_in": "r²SCAN", "starting_structure": "a measured one from the Crystallography Open Database"}, "ground_state": {"method": "r²SCAN", "program": "our DFT code", "energy_above_hull_meV_per_atom": 0, "magnetic_order": "none"}, "notes_on_the_results": {"notes": ["Aligned by the mean electrostatic potential, HSE06's valence-band top lies 0.75 eV below r²SCAN's, and its conduction-band bottom 0.39 eV above r²SCAN's, whose gap is 5.50 eV with the supercell's settings. Unless it is said below, a deep level stays put while those edges move, so its depth changes by that edge's shift.", "With r²SCAN, VASP also relaxed the states that are stable or nearly so in a larger supercell, of 132 atoms whose images lie 12.8 Å apart, and corrected them likewise. That changed their energies by −0.60 eV at +5, −0.33 eV at +4, −0.30 eV at +3, −0.14 eV at +2 and −0.03 eV at +1. The results include those changes, while the structures, the relaxation that follows a capture and any other state's energy are the first cell's. Counting from the valence-band top, the first cell alone gave (+5/+3) at 2.26 eV; (+3/+2) at 3.39 eV; (+2/+1) at 3.80 eV; (+1/0) not settled. A still larger cell might move (+5/+3), (+3/+2), (+2/+1) and the formation energy by up to as much again, either way.", "The level (+5/+3) takes more than one electron at once (negative U), and there the charge +4 lies 0.17 eV higher. The level (+1/0) isn't settled: at a charge of 0, its electron might trap itself in so polar a crystal, and no distortion that would trap it was calculated. It isn't known whether the defect can turn negative.", "At a charge of +3, with two unpaired electrons and 68% of the atoms' spin on one Ta, it has 6 O at 2.20 Å and 2 F at 2.32 Å. At a charge of +2, with one unpaired electron and 64% of the atoms' spin on one Ta, it has 6 O at 2.24 Å and 2 F at 2.33 Å. At a charge of +1, it has 6 O at 2.27 Å and 2 F at 2.34 Å. At a charge of +5, it has 6 O at 1.99 to 2.02 Å.", "At a charge of +2 the defect can capture a hole from the valence-band top, which frees 3.56 eV. The atoms then move, by 1.2 amu^½ Å in mass-weighted distance, and give 0.80 eV to phonons, so the emission peaks at 2.76 eV. Of that relaxation, 0.40 eV is the correction for the cell's size, mostly for the ions' polarisation beyond it. The motion and its forces are only those within the cell. By the forces that set off that motion, the phonons' mean energy is 59 meV, and so the Huang–Rhys factor is 14. That makes the band 0.51 eV wide at half its height in the cold, and 0.57 eV at 300 K. The two states' parabolas cross 2.4 eV up, which is the classical barrier to capture without light. Any error in HSE06's gap passes into these energies. Stiff modes rule the phonons' mean energy, so the Huang–Rhys factor is a lower bound. This isn't the light of a transition within Ta's own d or f shells, which wasn't calculated. The hole is taken from its band's edge, though by this method it first traps itself in this crystal, by 0.97 eV, which would lower the zero-phonon line by as much. In our tests in GaN, this method's emission peaks were 0.15 to 0.9 eV too low.", "Where Ta has a partly filled d or f shell, its levels are less sure, since r²SCAN misplaces such a shell. At a charge of +5 the correction for the cell's size is 5.3 eV. It takes the charge as a point, and hasn't been tested here at so high a charge, so what rests on that state is less sure than usual.", "These further numbers aren't settled. With a calculated band mass of 1.3 free-electron masses, a hydrogen-like model would bind the electron at a charge of 0 by roughly 0.12 eV.", "These numbers aren't settled, and are only for information. With the Fermi level at the valence-band top, the formation energy came out at 8.33 eV or less at a charge of 0. A bound isn't a run's energy, but that of the next charge with a weakly bound carrier added.", "With the Fermi level less than 2.09 eV above the valence-band top its energy is below zero, so it would form until it had pushed the Fermi level back.", "The size correction reaches 5.3 eV in the first supercell, so the energy at a charge of +5, +4 and +3 is less sure. Each charge's spin was chosen at a k-point that splits degenerate levels, and in PBEsol unless another came close there, so a higher one may be the true one. Only its likeliest places were calculated, so a lower one may have been missed. Only the nearest neighbours are listed, so longer bonds may be left out. HSE06 often makes so wide a gap too narrow, by a few tenths of an eV or, in the widest, by over 2 eV, so levels may lie further from one edge or both than is given, and one just inside the true gap may be missed. The edges' error also passes into the formation energies of charged states, and of those with a shallow or localised carrier.", "The functionals r²SCAN, HSE06 and DD-RSH-CAM agree that this defect can turn positive (a donor level), and that it is stable at a charge of +5, +3, +2, +1 and 0. A level counts here however deep it is, and needn't dope the crystal. Further charges may be stable in each. Of the levels that can be compared, (+5/+3) differs most: r²SCAN, HSE06 and DD-RSH-CAM put it 36%, 37% and 44% of the way up their gaps, and differ by 8% of the gap. Levels that aren't settled in r²SCAN, HSE06 or DD-RSH-CAM are left out of this comparison, and the functionals may differ more on those. These results aren't independent: each hybrid starts from r²SCAN's structures and spins and tries no other charge, and r²SCAN takes HSE06's band edges.", "Across a series of dopants between the atoms in this crystal, r²SCAN, HSE06 and DD-RSH-CAM mostly agree on the trend of the levels that all three give as values. Among 5 dopants, 20 pairs of those levels have the same charges and lie at least 5% of the gap apart in some functional, and all three put 18 of these pairs in the same order. That leaves out any level that one of them doesn't settle, on which they may agree less. On whether a dopant can turn positive, negative, both or neither anywhere in the gap, they agree for 5 of the 5 whose stable charges all three give."]}, "run_times": {"this_property": ["Our DFT code, r²SCAN single point (6 atoms, 108 k-points): 3 s on 4 vCPUs (AMD EPYC).", "Our DFT code, HSE06 single point with band energies (6 atoms, 64 k-points, bands at 4 k-points): 24 s on 16 vCPUs (Intel Xeon).", "Our DFT code, r²SCAN single point with band energies (6 atoms, 256 k-points, bands at 4 k-points): 3 s on 4 vCPUs (AMD EPYC).", "Our DFT code, r²SCAN DFPT Γ-point phonons, permittivity and Born charges with their ground state (6 atoms, 108 k-points, further k-points of its own for the field's response): 9 s on 4 vCPUs (AMD EPYC).", "pydefect, finite-size charge corrections, 27 runs: 2 to 4 s each on 4 vCPUs, summing to 64 s.", "Its runs, timed or not, include those on the perfect crystal, and any on an element, but not those behind its hull of competing phases."]}}